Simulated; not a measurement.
{"formula": "Tl2MoOF5", "space_group": "I4mm", "property": "effective masses", "method": {"name": "r²SCAN+U+rVV10 without spin–orbit coupling or phonons, as the bare bands' conductivity masses, averaged over each edge's carriers at 300 K", "program": "The DFT code and BoltzTraP2 26.3.1"}, "notes": ["A carrier's mass is the harmonic mean over directions.", "The distance to the next band is the least at one k-point, among the states within 0.1 eV of the edge.", "A density-of-states mass is that of one band with both spins which would hold as many carriers.", "Spin–orbit coupling on its heavy atoms can change the masses markedly.", "The moments are held in their order, which a real crystal may have lost at 300 K. Another order, even of nearly the same energy, can halve or double a heavy mass.", "These masses can depend strongly on the U, and with the same U two codes differed by a quarter in one of our tests. Real carriers in such a crystal may hop as small polarons, which are left out.", "Coordinates of k are in the reciprocal axes of the conventional cell.", "The remaining notes are on the crystal's structure and ground state.", "r²SCAN+U+rVV10 can choose the wrong magnetic order, or give one to a crystal that really has none.", "A U can give moments to a compound with one d electron that really has none, as it does the metal SrVO₃, and VO₂, whose ions really pair."], "caution": "Some of these results are doubtful; see the notes after them.", "structure": {"cell": {"a": 6.021, "c": 8.596}, "sites": [["Tl", "4b", 0, 0.5, 0], ["Mo", "2a", 0, 0, 0.2529], ["O", "2a", 0, 0, 0.4514], ["F", "2a", 0, 0, 0.0179], ["F", "8c", 0.2289, 0.2289, 0.2249]], "relaxed_in": "r²SCAN+U+rVV10 (U = 2.7 eV on Mo)", "starting_structure": "a calculated one from the Alexandria database"}, "values": {"electron_mass_mₑ": 4.0, "electron_masses_by_direction_mₑ": {"in the ab plane": 3.6, "along c": 5.2}, "electron_density_of_states_mass_mₑ": 3.8, "effective_density_of_conduction_states_at_300_K_per_cm3": 1.9e+20, "conduction_bottom_at": "Γ", "distance_to_the_next_conduction_band_of_its_spin_eV": 0.0, "distance_to_the_conduction_bottom_of_the_other_spin_eV": 0.6, "hole_mass_mₑ": 19, "hole_masses_by_direction_mₑ": {"in the ab plane": 22, "along c": 14}, "hole_density_of_states_mass_mₑ": 15, "effective_density_of_valence_states_at_300_K_per_cm3": 1.4e+21, "valence_top_at": "zone-boundary point k = (0, 0, 1)", "distance_to_the_next_valence_band_of_its_spin_eV": 1.08, "distance_to_the_valence_top_of_the_other_spin_eV": 1.09}, "ground_state": {"method": "r²SCAN+U+rVV10", "program": "dft", "energy_above_hull_meV_per_atom": 18, "magnetic_order": "ferromagnetic", "kind_of_order_is_decided_in_this_method": false}, "notes_on_the_results": {"notes": ["Two bands of one spin meet at the conduction bottom, to within 5 meV.", "HSE06 puts the valence top at zone-boundary point k = (0.5, 0.5, 0.5), so the holes' masses may differ from these.", "The remaining notes are on the crystal's structure and ground state.", "The crystal's strongest bonds, judged by their lengths, formed layers before its relaxation, and now form a three-dimensional network.", "The magnetic order is undecided, since the lowest states are too close to rank with confidence.", "The gap depends on the order: in r²SCAN+U+rVV10 and on the same k-points, another state, with opposed spins and no net moment, has a gap that is 0.13 eV wider.", "The gap in r²SCAN+U+rVV10 may be too narrow, but a U on Mo or W can also open a gap in a crystal that is really a metal."], "on_the_method": {"known_error": "We have no test on magnets or on bands as narrow as its electrons' and holes', whose masses depend strongly on the functional and the U, and whose real carriers often hop as small polarons."}}, "run_times": {"this_property": ["r²SCAN+U+rVV10 single point with band energies, 4 runs (9 atoms, 6×6×6 k-mesh, spin-polarised): from 10 s (bands at 40 k-points) to 47 s (bands at 320 k-points) on 16 vCPUs (AMD EPYC), summing to 94 s.", "r²SCAN+U+rVV10 single point with band energies (9 atoms, 6×6×6 k-mesh, bands at 1 k-point, spin-polarised): 14 s on 4 vCPUs (AMD EPYC).", "BoltzTraP2, band interpolation and Boltzmann transport (9 atoms, 3 bands, 199 irreducible k-points): 5 s on 4 vCPUs (Intel Xeon).", "Together these used 26 vCPU-minutes."]}}